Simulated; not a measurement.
{"formula": "LiMn2Fe2(PO4)4", "space_group": "Pm", "property": "relaxed structure and formation energy", "method": {"name": "r²SCAN+U (U = 1.7 eV on Mn and 2.5 eV on Fe)", "program": "dft", "known_error": "On oxides and halides with a U in our tests, it missed measured formation enthalpies by 0.03 eV per atom and volumes by 1% on average. Its competing phases and elements may have used any of our builds. Put on one zero, their energies agreed within 0.13 meV per atom in nine of ten, but about one magnetic run in fifty ended in another state."}, "notes": ["A learned potential took the relaxation's first steps, and DFT finished it. No distortion of lower symmetry was looked for, except any that an order of spins or orbitals brings, so the crystal may be unstable against one.", "The hull is built from a list of measured and predicted phases of these elements, in the same method. Most of those were relaxed by a learned potential and then loosely by DFT, which in a few left the potential's cell as it was.", "The energies of the metals with a U, and of O₂, F₂ and Cl₂, each have a shift that is fitted to measured formation enthalpies.", "A label such as Mn1 counts that element's sites, in the structure's order.", "The formation energy is relative to bcc Li, Mn's fitted energy, Fe's fitted energy, black P (measured enthalpies usually start from red P or else from white P, which lies higher) and O₂'s fitted energy.", "Its gap is called direct or indirect in the zone of the magnetic cell, which is twice as large as the crystal's primitive cell and folds its bands.", "In our tests on oxides, the gap in r²SCAN with a U missed measured ones by 0.5 eV on average, and was about as often too wide as too narrow.", "r²SCAN+U can choose the wrong magnetic order, or give one to a crystal that really has none."], "caution": "Some of these results are doubtful; see the notes after them.", "structure": {"cell": {"a": 4.878, "b": 5.857, "c": 9.966, "beta": 89.74}, "sites": [["Li", "1a", -0.007, 0, 0.0025], ["Mn", "1a", 0.3946, 0, 0.1823], ["Mn", "1b", 0.8379, 0.5, 0.2392], ["Fe", "1a", 0.9656, 0, 0.6678], ["Fe", "1b", 0.4624, 0.5, 0.7185], ["P", "1a", 0.5198, 0, 0.8459], ["P", "1a", 0.8447, 0, 0.3617], ["P", "1b", 0.015, 0.5, 0.5416], ["P", "1b", 0.3041, 0.5, 0.0453], ["O", "1a", 0.149, 0, 0.3472], ["O", "1a", 0.2075, 0, 0.831], ["O", "1a", 0.6036, 0, 0.9916], ["O", "1a", 0.7586, 0, 0.5096], ["O", "1b", 0.0775, 0.5, 0.3915], ["O", "1b", 0.2907, 0.5, 0.8916], ["O", "1b", 0.6079, 0.5, 0.0869], ["O", "1b", 0.7087, 0.5, 0.5658], ["O", "2c", 0.1612, 0.2973, 0.6162], ["O", "2c", 0.153, 0.2882, 0.1026], ["O", "2c", 0.6594, 0.2028, 0.7694], ["O", "2c", 0.7009, 0.2029, 0.2886]], "relaxed_in": "r²SCAN+U (U = 1.7 eV on Mn and 2.5 eV on Fe)", "before_relaxation": {"source": "a calculated one from the Materials Project", "space_group": "Pm", "cell": {"a": 4.941, "b": 5.914, "c": 10.187, "beta": 90.02}, "sites": [["Li", "1a", 0, 0, 0], ["Mn", "1a", 0.4115, 0, 0.1831], ["Mn", "1b", 0.8694, 0.5, 0.2337], ["Fe", "1a", 0.9627, 0, 0.6691], ["Fe", "1b", 0.4604, 0.5, 0.7204], ["P", "1a", 0.5186, 0, 0.8455], ["P", "1a", 0.8474, 0, 0.3595], ["P", "1b", 0.0106, 0.5, 0.547], ["P", "1b", 0.3282, 0.5, 0.0426], ["O", "1a", 0.1481, 0, 0.3392], ["O", "1a", 0.2072, 0, 0.831], ["O", "1a", 0.6056, 0, 0.9889], ["O", "1a", 0.7716, 0, 0.5061], ["O", "1b", 0.0803, 0.5, 0.4015], ["O", "1b", 0.291, 0.5, 0.8919], ["O", "1b", 0.6308, 0.5, 0.0757], ["O", "1b", 0.7054, 0.5, 0.5708], ["O", "2c", 0.1556, 0.2977, 0.6221], ["O", "2c", 0.1798, 0.2883, 0.1036], ["O", "2c", 0.6567, 0.2016, 0.7693], ["O", "2c", 0.6982, 0.1999, 0.2857]]}}, "values": {"formation_energy_eV_per_atom": -2.299, "energy_above_hull_meV_per_atom": 26, "band_gap_eV": 0.5, "gap_is_direct": false, "least_direct_gap_eV": 0.76, "density_g_per_cm3": 3.55, "volume_Å3_per_atom": 11.39, "magnetic_order": "antiferromagnetic", "kind_of_order_is_decided_in_this_method": false, "net_moment_μB_per_formula_unit": 0.0, "dimensions_of_bonding": 3, "is_polar": true, "nearest_neighbours_Å": {"P–O": 1.49, "Fe–O": 1.88, "Mn–O": 1.89, "Li–O": 1.9}, "neighbours": {"Li": "4 O (1 at 1.90, 1 at 2.00 and 2 at 2.11 Å) [LiO₄ tetrahedron, uneven bonds, angles 102 to 118°]", "Mn1": "6 O at 2.03 to 2.21 Å [MnO₆ octahedron, angles 66 to 100°]", "Mn2": "6 O (4 at 1.89 to 1.93 and 2 at 2.39 Å)", "Fe1 and Fe2": "6 O at 1.88 to 2.16 Å", "P1, P2, P3 and P4": "4 O at 1.49 to 1.57 Å", "O1, O5 and O7": "1 P at 1.49 to 1.54 Å and 1 Mn at 1.89 to 2.03 Å (P–O–Mn 131 to 142°)", "O2": "1 P at 1.53 Å, 1 Li at 2.00 Å and 1 Fe at 2.01 Å", "O3": "1 P at 1.51 Å, 1 Li at 1.90 Å and 1 Mn at 2.15 Å", "O4, O6 and O8": "1 P at 1.51 to 1.53 Å and 1 Fe at 1.88 to 1.93 Å (P–O–Fe 132 to 152°)", "O9 and O11": "1 P at 1.57 Å and 2 Fe at 2.05 to 2.16 Å", "O10": "1 P at 1.55 Å, 1 Li at 2.11 Å and 2 Mn at 2.21 and 2.39 Å", "O12": "1 P at 1.56 Å and 2 Mn at 1.93 and 2.19 Å"}, "shortest_distances_of_other_pairs_Å": {"Li–Mn": 2.66, "Li–Fe": 3.34, "Mn–Mn": 3.69, "Fe–Fe": 3.84}, "lowest_mixture_of_other_formulas": [{"formula": "FePO4", "space_group": "P-1", "share_of_atoms": 0.48, "formation_energy_eV_per_atom": -2.197, "structure_is_from": "the Materials Project"}, {"formula": "LiMnPO4", "space_group": "Pnma", "share_of_atoms": 0.28, "formation_energy_eV_per_atom": -2.533, "structure_is_from": "the Materials Project"}, {"formula": "MnPO4", "space_group": "P2_1/c", "share_of_atoms": 0.24, "formation_energy_eV_per_atom": -2.34, "structure_is_by_analogy": true}], "energy_above_that_mixture_meV_per_atom": 26}, "notes_on_the_results": {"notes": ["Through its 4 O, Li shares an edge with 1 Mn, and corners with 3 Mn, 1 Fe and 4 P. Through its 6 O, Mn1 shares edges with 1 Li and 1 P, and corners with 1 Li, 4 Mn (Mn–O–Mn 122 to 127°) and 4 P. Through its 6 O, Mn2 shares an edge with 1 P, and corners with 2 Li, 4 Mn (Mn–O–Mn 122 to 127°) and 4 P. Through its 6 O, Fe1 shares an edge with 1 P, and corners with 1 Li, 4 Fe (Fe–O–Fe 132°) and 4 P. Through its 6 O, Fe2 shares an edge with 1 P, and corners with 4 Fe (Fe–O–Fe 132°) and 4 P. Through its 4 O, each P shares edges with 0 to 1 Mn and 0 to 1 Fe, and corners with 0 to 2 Li, 1 to 3 Mn and 1 to 3 Fe.", "The FePO₄ in the mixture lies 17 meV per atom below a measured form, which is in space group P3_121 (COD 1518115).", "No other structure of this formula was found to lie lower.", "The magnetic order is undecided, since the lowest states are too close to rank with confidence.", "Occupations of the d shells' natural orbitals, out of 1 for each spin, with U = 2.5 eV on Fe and 1.7 eV on Mn: Mn1, majority 1.00 × 3, 0.99, 0.98 and minority 0.09, 0.08, 0.03 × 2, 0.02; Mn2, majority 1.00, 0.99 × 3, 0.42 and minority 0.23, 0.12, 0.08 × 2, 0.06; Fe1, majority 1.00 × 3, 0.99 × 2 and minority 0.24, 0.20, 0.11, 0.10, 0.09; Fe2, majority 1.00 × 2, 0.99 × 3 and minority 0.22, 0.20, 0.12, 0.11, 0.08.", "The electrons with a U may settle in several states, and this is the lowest that a search found in this cell."]}, "run_times": {"relaxation_and_ground_state": ["The learned potential PET-OMat, first guess at the structure, which DFT may not use (25 atoms): 12 s on 4 vCPUs (Intel Xeon).", "r²SCAN+U single point, 3 runs (25 atoms, 36 k-points, spin-polarised): 60 to 96 s each on 4 vCPUs (Intel Xeon), summing to 3.7 min.", "r²SCAN+U single point, 44 runs (spin-polarised): from 12 s (25 atoms, 48 k-points, light settings) to 70 s (50 atoms, 32 k-points, light settings) on 16 vCPUs (Intel Xeon), summing to 21 min.", "r²SCAN+U search for the lowest filling of the orbitals, 2 runs (25 atoms, 12 k-points, spin-polarised, light settings): 2.7 to 3.1 min each on 4 vCPUs (Intel Xeon).", "r²SCAN+U search for the lowest filling of the orbitals (50 atoms, 9 k-points, spin-polarised, light settings): 26 s on 16 vCPUs (Intel Xeon).", "r²SCAN+U relaxation, 4 runs (spin-polarised): from 62 s (25 atoms, 72 k-points, 8 steps) to 2.9 min (50 atoms, 40 k-points, 8 steps) on 16 vCPUs (Intel Xeon), summing to 7.9 min.", "r²SCAN+U single point with band energies, 2 runs (50 atoms, 64 k-points, spin-polarised): 2.0 min (bands at 84 k-points) and 2.5 min (bands at 45 k-points) on 16 vCPUs (Intel Xeon).", "Together these used 9.7 vCPU-hours."]}}